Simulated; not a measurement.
{"property": "capture of carriers at a defect's level", "host": "4H-SiC", "formula": "SiC", "space_group": "P6_3mc", "defect": "an interstitial Ru", "symbol": "Ru_i", "level": "(+2/+1)", "series": ["Capture at the levels of Ru_i in 4H-SiC", "Capture at the (+2/+1) level of Ru_i in 4H-SiC, alone and with a neighbouring defect", "Capture at the (+2/+1) level of interstitials in 4H-SiC", "Capture at the (+2/+1) level of interstitial Ru, in several hosts"], "method": "Every value is calculated by DFT, and not measured, in our plane-wave PAW DFT code. Each is under its method's name: the screened hybrid HSE06; DD-r²SCAN, which is r²SCAN with a share of 1/ε∞ = 0.151 of unscreened exact exchange; the middle-range hybrid HISS; or plain r²SCAN, whose gap is too narrow. The cell has 160 sites, on r²SCAN's lattice, with a shifted 2×2×2 k-mesh and smooth cutoffs centred on 390 eV (HSE06 and HISS) and 450 eV (DD-r²SCAN and r²SCAN). Each charge's start came from a search of many sites, shapes and spins in r²SCAN and HSE06. HSE06 relaxed those starts. To find two states that a downhill path joins, one charge's structure is then given the other charge and relaxed. Each method relaxed both states at those spins, and followed each along the line through the minima, with closed shells kept unpolarised. Lower electronic states were searched for at both minima's structures, and not at the other points. The points take a looser SCF tolerance than the default, which moved a test's energy by under 0.2 meV. Where the carrier leaves its orbital on the defect, the difference of the two curves is extended as a straight line. Levels have Kumagai and Oba's correction (Phys. Rev. B 89, 195205), and count from that method's own band edges. The ions beyond the cell are added, as a second vibration that a point charge displaces, to the relaxation energies, Huang–Rhys factors, light, barriers and cross-sections. Cross-sections follow Alkauskas, Yan and Van de Walle (Phys. Rev. B 90, 075202), on each method's anharmonic curves. All take HSE06's electron–phonon coupling with the bands within 26 meV of the edge, uncorrected for the cell's charge, and a point charge's Sommerfeld factor at HSE06's harmonic mean mass. That analysis is by our own code. There is no spin–orbit coupling, dispersion term, vibrational entropy or narrowing of the gap by vibrations.", "lab_check": {"result": "This kind missed most of the marks that were set before it was compared with measurements. Only its levels passed. The figures are HSE06's, mostly for Si, Ge and GaN, and no gate oxide or silicon nitride was checked.", "levels": "Passed in HSE06 and DD-r²SCAN, and missed in the other two. 55 of 57 were found, and missed by 0.13 eV on average (10% of the gap), and by up to 0.67. DD-r²SCAN's missed by 0.13, HISS's by 0.18 and r²SCAN's by 0.28. Differences within a host missed by 0.14 eV, which is 90% of their mean size, though those over 0.2 eV had the right sign in 93% of pairs. The only three in oxides (Ga₂O₃ and ZnO) were all about 0.4 eV too shallow (34 to 71% of their depth). HSE06's gaps of GaN and AlN are 8% too narrow, and the other hybrids' 5 to 16% too wide. Oxides' gaps may be further off.", "relaxation_energies": "Missed. 20 were too large by 0.17 eV on average (53% of the measured mean), as an offset and not a factor, and the other hybrids' were larger still. In GaN about 0.07 eV of that comes from how the measured ones are defined. Changes within a host were good to 28%, and those over 0.1 eV had the right sign in 96% of pairs. Ten phonon energies were 37% too low, largely as they leave out the ions beyond the cell.", "light": "Missed. All 16 energies were too low, by 0.45 eV on average (17%; DD-r²SCAN's missed by 12% and HISS's by 11%) and by up to 1.3 in ZnO, though changes over 0.2 eV within a host all had the right sign. Ten widths in GaN were within 11% on average, but their order was unreliable.", "cross_sections": "Missed badly. 30 of 44 got a value. The 16 that release under three times their relaxation energy were off by a median factor of 10, and by up to 10⁵. The other 14 were off by a median factor of about 6,000, and by up to 10¹⁰ or more, nearly all too low, as were all 7 at attractive centres.", "barriers": "Missed. The cross-sections' own had a value for only 11, which missed by 0.02 eV on average, or as much as their size. Of the 16 classical barriers on the curves, 8 were under 0.1 eV, and the rest were 0.12 to 2.3 eV. So a high barrier or a small cross-section here doesn't show that the real capture is slow."}, "known_error": "A random sample, of 69 levels of 25 defects, was repeated in HSE06 in a cell about twice as large, at one k-point. In gaps over 2 eV the levels moved by 0.3% of the gap on average, the relaxation energies by 1.5% of their mean and the barriers by 5% of theirs. In narrower gaps those were 1.3%, 7% and 27%, the last mostly in a few cases. Cross-sections typically moved under twofold, but at worst by over 10⁵ (in Ge). By the later, fuller set of those repeats, about one in nine distances between the minima, and one in seven Huang–Rhys factors, moved by 10% or more. Searching 26 crossings in all coordinates changed their barriers by about 20% of their mean, and lowered 5 by over 0.1 eV. In a small cell, VASP's HSE06 repeated 172 sums of the two relaxation energies to 0.3% of their mean in the wider gaps, and to 0.5% in the narrower. In one more it ended in another electronic state, and was 55% higher. A barrier that rests on an extended curve is rough. Searching 47 defects again, with three times the random moves, found a state that was over 0.1 eV lower at 5 of their 154 stable charges (3%), all in oxides.", "definitions": "Q is the mass-weighted distance along the straight line from the higher charge's minimum (x = 0) to the lower's (x = 1). A charge's relaxation energy is its energy at the other's structure above its own minimum. Its phonon energy is from the cell's curvature along Q about that minimum, and its Huang–Rhys factor counts the phonons in its relaxation. A barrier on the curves is the least classical energy at which the two states meet, with the carrier at its band's edge. Tunnelling or a crossing off the line can make a real activation energy far lower, and a repulsive centre's field adds to it. Marcus's is (released − λ)²/4λ, for the mean relaxation energy λ, where the two are within twofold. A capture is inverted if it releases more than the final charge's relaxation energy. Light's energies are vertical ones, between the level and that band's edge. They're given where they lie in the gap and both charges keep the carrier on the defect, and don't show that it glows. A width is at half height, for a Gaussian. It takes one vibration along the line for all those in the cell, and so is narrower than they would give wherever soft and stiff ones both take part. A cross-section is for direct capture by many phonons alone, into one final structure, and is the coefficient over √(3kT/m), with the density-of-states mass. It leaves out capture through excited or hydrogen-like states, other vibrations, Auger capture and light, so a real one can be far larger. The carrier is taken to be in its band, though many oxides trap holes by themselves. A host's atom between the sites, with an empty site beside it, has sometimes just swung aside by about 1 Å, with its bonds whole. A small v is a vacancy.", "notes_with_values_in_HSE06_unless_they_name_another_method": ["Some of these results are doubtful; see the notes after them."], "band_gap_eV": {"HSE06": 3.14, "DD-r²SCAN": 3.5, "HISS": 3.68, "r²SCAN": 2.61}, "level_above_valence_band_eV": {"HSE06": 2.1, "DD-r²SCAN": 2.2, "HISS": 2.4, "r²SCAN": 1.68}, "distance_between_the_minima_u½Å": {"HSE06": 0.99, "DD-r²SCAN": 1.03, "HISS": 1.05, "r²SCAN": 0.91}, "longest_move_of_an_atom_Å": {"HSE06": 0.09, "DD-r²SCAN": 0.09, "HISS": 0.1, "r²SCAN": 0.08}, "part_of_each_relaxation_energy_from_ions_beyond_the_cell_eV": 0.09, "states": [{"charge": 2, "net_spin_μB": 0, "structure_in_HSE06": "One Ru lies between the sites, with 6 Si at 2.16 to 2.65 Å and 6 C at 2.18 to 2.21 Å. Only an atom's twelve nearest neighbours are counted, and others may be as near as the last.", "relaxation_energy_eV": {"HSE06": 0.42, "DD-r²SCAN": 0.45, "HISS": 0.5, "r²SCAN": 0.36}, "phonon_energy_meV": {"HSE06": 54, "DD-r²SCAN": 54, "HISS": 57, "r²SCAN": 53}, "Huang_Rhys_factor": {"HSE06": 6.8, "DD-r²SCAN": 7.4, "HISS": 7.9, "r²SCAN": 5.8}}, {"charge": 1, "net_spin_μB": 1, "structure_in_HSE06": "One Ru lies between the sites, with 6 Si at 2.15 to 2.63 Å and 6 C at 2.19 to 2.35 Å. Only an atom's twelve nearest neighbours are counted, and others may be as near as the last.", "relaxation_energy_eV": {"HSE06": 0.28, "DD-r²SCAN": 0.31, "HISS": 0.38, "r²SCAN": 0.24}, "phonon_energy_meV": {"HSE06": 44, "DD-r²SCAN": 44, "HISS": 49, "r²SCAN": 42}, "Huang_Rhys_factor": {"HSE06": 5.2, "DD-r²SCAN": 5.8, "HISS": 6.7, "r²SCAN": 4.3}}], "electron_capture": {"reaction": "Ru_i(+2) + e⁻ → Ru_i(+1)", "centre": "attractive", "energy_released_eV": {"HSE06": 1.04, "DD-r²SCAN": 1.3, "HISS": 1.28, "r²SCAN": 0.92}, "barrier_rests_on_an_extended_curve_in": "HSE06, DD-r²SCAN, HISS and r²SCAN", "Marcus's_barrier_eV": {"HSE06": 0.35, "DD-r²SCAN": 0.56, "HISS": 0.4, "r²SCAN": 0.33}, "emitted_light_eV": {"HSE06": 0.76, "DD-r²SCAN": 0.99, "HISS": 0.9, "r²SCAN": 0.69}, "its_width_at_0_K_eV": {"HISS": 0.34}, "absorbed_light_that_frees_the_carrier_eV": {"HSE06": 1.46, "DD-r²SCAN": 1.75, "HISS": 1.78, "r²SCAN": 1.28}, "doubts_on_the_cross_section": "In HSE06 the capture releases over three times its relaxation energy, where one vibration gives far too little, and other routes usually take over. An attractive centre often captures much faster through its hydrogen-like states.", "direct_multiphonon_cross_section_at_300_K_cm²": {"HSE06": 8.9e-16, "DD-r²SCAN": 3.3e-17, "HISS": 1.1e-16, "r²SCAN": 1.6e-15}, "its_range_among_the_hybrids_in_decades": 1.4, "in_HSE06": {"coupling_eV_per_u½Å": 0.14, "coupling_taken_at": "Ru_i(+1)", "Sommerfeld_factor_at_300_K": 19.0, "coefficient_at_300_K_cm³_per_s": 1.8e-08, "cross_section_cm²": {"150 K": 1.2e-15, "450 K": 1.1e-15}, "its_activation_energy_near_300_K_eV": 0.0}}, "hole_capture": {"reaction": "Ru_i(+1) + h⁺ → Ru_i(+2)", "centre": "repulsive", "energy_released_eV": {"HSE06": 2.1, "DD-r²SCAN": 2.2, "HISS": 2.4, "r²SCAN": 1.68}, "Marcus's_barrier_eV": {"HSE06": 2.18, "DD-r²SCAN": 2.17, "HISS": 2.17, "r²SCAN": 1.62}, "emitted_light_eV": {"HSE06": 1.68, "DD-r²SCAN": 1.75, "HISS": 1.9, "r²SCAN": 1.33}, "its_width_at_0_K_eV": {"HSE06": 0.41, "DD-r²SCAN": 0.42, "HISS": 0.45, "r²SCAN": 0.39}, "absorbed_light_that_frees_the_carrier_eV": {"HSE06": 2.38, "DD-r²SCAN": 2.51, "HISS": 2.78, "r²SCAN": 1.92}, "doubts_on_the_cross_section": "In HSE06 the capture releases over three times its relaxation energy, where one vibration gives far too little, and other routes usually take over.", "direct_multiphonon_cross_section_at_300_K_cm²": {"HSE06": "under 1e-24", "DD-r²SCAN": "under 1e-24", "HISS": "under 1e-24", "r²SCAN": 5.2e-24}, "in_HSE06": {"coupling_eV_per_u½Å": 0.031, "coupling_taken_at": "Ru_i(+1)", "Sommerfeld_factor_at_300_K": 0.0028}}, "agreement_between_methods": {"the_level_lies": {"in the gap's upper half": "HSE06, DD-r²SCAN, HISS and r²SCAN"}, "the_lower_barrier_on_the_curves_is": {"the electron's": "HSE06, DD-r²SCAN, HISS and r²SCAN"}, "the_electron's_capture_is": {"inverted": "HSE06, DD-r²SCAN, HISS and r²SCAN"}, "the_hole's_capture_is": {"inverted": "HSE06, DD-r²SCAN, HISS and r²SCAN"}, "range_of_λ_among_the_hybrids_as_percent_of_its_mean": 24}, "atoms_in_HSE06": {"orbital_that_takes_the_carrier": "By Löwdin's projections at x = 0.5 and one k-point, which can make like atoms differ, it has 41% on Ru1 (mostly d), 6% on Si3 (mostly p), 6% on Si1 (mostly p), 5% on Si2 (mostly p) and 5% on C6 (mostly p), and 5% on the half of the atoms that is furthest from the defect.", "bonds_and_near_distances_that_change_most_Å_from_+2_to_+1": ["C6–Ru1 2.210 → 2.350", "Si5–Ru1 2.645 → 2.579", "Si4–Ru1 2.644 → 2.579", "Si8–C1 1.887 → 1.835", "Si7–C6 1.920 → 1.877", "Si6–C6 1.903 → 1.863"], "columns": "atom | place at x = 0, in Å from the defect's middle | move to x = 1, in Å | moments at x = 0 and 1, in μB | Bader charges likewise", "nearest_atoms": ["Ru1 | 0.00 0.00 0.00 | 0.03 0.02 0.05 | 0.00 0.53 | 0.00 -0.21", "Si1 | -1.75 1.01 -0.76 | 0.01 -0.05 -0.01 | 0.00 0.03 | 2.80 2.76", "Si2 | -0.01 -2.02 -0.76 | -0.04 0.03 0.00 | 0.00 0.03 | 2.80 2.76", "Si3 | 1.75 1.01 -0.76 | 0.00 0.00 0.01 | 0.00 0.03 | 2.80 2.76", "C1 | 1.56 0.90 1.23 | 0.07 0.04 0.04 | 0.00 0.03 | -2.66 -2.70", "C2 | 0.00 -1.80 1.23 | -0.01 -0.01 0.01 | 0.00 0.00 | -2.66 -2.69", "C3 | -1.56 0.90 1.24 | -0.02 0.00 0.01 | 0.00 0.00 | -2.66 -2.69", "C4 | 0.00 1.78 -1.30 | 0.00 0.00 0.00 | 0.00 0.01 | -2.56 -2.59", "C5 | 1.54 -0.89 -1.30 | 0.00 0.00 0.00 | 0.00 0.01 | -2.56 -2.60", "C6 | -1.55 -0.89 -1.30 | -0.06 -0.03 -0.05 | 0.00 0.06 | -2.57 -2.67", "Si4 | 1.59 -0.92 1.90 | 0.00 0.02 -0.01 | 0.00 0.01 | 2.85 2.84", "Si5 | 0.00 1.84 1.90 | 0.02 -0.01 -0.01 | 0.00 0.01 | 2.85 2.84", "Si6 | -3.10 -1.79 -0.66 | -0.01 -0.01 -0.03 | 0.00 0.02 | 2.86 2.86", "Si7 | -1.53 -0.89 -3.22 | -0.03 -0.02 -0.01 | 0.00 0.02 | 2.86 2.87", "Si8 | 3.10 1.79 1.84 | 0.03 0.01 0.02 | 0.00 0.03 | 2.88 2.89"]}, "curves_in_HSE06": {"columns": "x | Q in u½Å | the cell's energy in eV above its own minimum, of Ru_i(+2) | of Ru_i(+1). Brackets mark a point that the curve leaves out, as one charge's electrons are changing their state there or before it, and a dash one that wasn't obtained.", "points": ["-2.57 | -2.55 | 2.620 | (3.142)", "-1.93 | -1.91 | 1.416 | (1.937)", "-1.29 | -1.28 | 0.613 | (1.044)", "-0.64 | -0.64 | 0.147 | (0.467)", "0.00 | 0.00 | 0.000 | (0.193)", "0.25 | 0.25 | 0.021 | 0.118", "0.50 | 0.50 | 0.084 | 0.053", "0.75 | 0.74 | 0.187 | 0.014", "1.00 | 0.99 | 0.329 | 0.000", "1.80 | 1.79 | 1.035 | 0.152", "2.59 | 2.56 | 2.057 | 0.613", "3.37 | 3.34 | 3.368 | 1.406", "4.19 | 4.16 | (4.983) | 2.601"]}, "host_crystal": {"primitive_cell_Å": ["3.0779 0.0000 0.0000", "-1.5390 2.6655 0.0000", "0.0000 0.0000 10.0772"], "supercell_matrix": [[0, 4, 0], [2, -1, -1], [-5, -2, 0]], "nearest_image_Å": 12.3, "means_over_directions_in_r²SCAN": {"optical_permittivity": 6.64, "static_permittivity": 10.0, "mean_longitudinal_optical_phonon_meV": 121}, "masses_of_one_band_and_valley_in_HSE06": {"electron": {"density_of_states": 0.35, "harmonic_mean": 0.34}, "hole": {"density_of_states": 1.6, "harmonic_mean": 0.68}}}, "notes_on_the_results": {"notes_with_values_in_HSE06_unless_they_name_another_method": ["In HSE06, DD-r²SCAN and r²SCAN the carrier changes its orbital on the defect between the minima. The curves keep to one orbital, so barriers beyond that change are less sure."]}, "run_times": ["HSE06 relaxation and search for lower electronic states in our DFT code, 3 runs (161 atoms): 20 to 26 s each on one H100.", "HSE06 in our DFT code: both charges' relaxations, the points of both curves, and the searches for lower electronic states (161 atoms): 216 s on one H100.", "HSE06 relaxation of the perfect supercell, and band edges in the primitive cell, in our DFT code (160 atoms): 12 s on one H200.", "HSE06 electron–phonon couplings with the band edges in our DFT code (161 atoms): 80 s on one H100.", "DD-r²SCAN in our DFT code: both charges' relaxations, the points of both curves, and the searches for lower electronic states (161 atoms): 377 s on one H100.", "DD-r²SCAN relaxation of the perfect supercell, and band edges in the primitive cell, in our DFT code (160 atoms): 13 s on one H200.", "HISS in our DFT code: both charges' relaxations, the points of both curves, and the searches for lower electronic states (161 atoms): 248 s on one H100.", "HISS relaxation of the perfect supercell, and band edges in the primitive cell, in our DFT code (160 atoms): 33 s on one H200.", "r²SCAN in our DFT code: both charges' relaxations, the points of both curves, and the searches for lower electronic states (161 atoms): 978 s on 32 vCPUs (AMD EPYC).", "r²SCAN relaxation of the perfect supercell, and band edges in the primitive cell, in our DFT code (160 atoms): 23 s on 32 vCPUs (AMD EPYC)."]}